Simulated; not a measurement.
{"material": "amorphous Al₀.₉Ga₀.₁O₁.₅ on Si", "family": "amorphous insulators on silicon, germanium and other cubic channels", "design": {"channel": "Si", "host": "Al", "guest": "Ga", "share": 0.1, "nitrogen": 0}, "what": "one cell of amorphous Al₀.₉Ga₀.₁O₁.₅", "formula": "Al45Ga5O75", "method": "Quenched from the melt with the learned potential PET-MAD, which also gave the vibrations, and relaxed with its cell in r²SCAN (our DFT code). The gap with vibrations is from one snapshot, so its difference from the gap at rest is noisy. A gap is at Γ. It passes over one filled level for every 20 anions, and up to as many empty ones that are spread over fewer than ten atoms. Our DFT code is version 0.2.0, and VASP is version 6.6.1, in our patched build r10. PET-MAD gives forces in two ways, as the gradient of its energy and by a quicker direct prediction, which needn't agree with it. This cell was quenched with the gradient, and the glasses in the method's own check against measurements with the direct forces. The optical permittivity is from r²SCAN in VASP.", "check_against_measurements": {"summary": "This method failed its check, against internal photoemission from one group on 12 channels and photoemission from seven groups on silicon. Between channels, a change in the insulator's conduction edge over the channel's valence edge was 0.68 eV off (root mean square), where 0.5 was allowed and predicting no change gives 0.70. A change of insulator was 0.69 eV off for electrons, against 0.64, and 0.87 for holes, against 0.92. Without silica, both were about twice as far off as predicting no change. Against internal photoemission, the conduction edges of insulators other than silica lay 0.5 eV too low on silicon, on average, and 0.5 eV too high on germanium. Barriers for holes were 0.7 eV too high on average, and Al₂O₃'s and HfO₂'s on silicon 0.9 to 2.3 eV too high. Nine of the alloy channels weren't compared, SiGe among them. The channel's gap, which the barrier for electrons subtracts, is unchecked, as are the density, the permittivity and the bonds.", "properties": {}}, "caveats": ["By our own rule, a cell is partly crystallised if its cations' strongest Bragg peak is over half a perfect crystal's. Glassy ones have 0.15 to 0.4 of it, and some lie between.", "The hybrid's gaps of these glasses can miss those of real films by about 2 eV either way. Silica's is 9.9 eV against a measured 8.9 (Afanas'ev and Stesmans, 2000)."], "quench_ps": 13.8, "partly_crystallised": false, "density_g_cm3": 3.17, "optical_permittivity_zz": 2.741, "gap_ev": {"r2scan": 4.174, "hse06": 5.305, "dielectric_dependent_pbe0": 7.221, "dielectric_dependent_pbe0_with_vibrations": 6.944}, "cations": {"Al": {"anions_around": 4.489, "median_bond_angstrom": 1.808}, "Ga": {"anions_around": 4.8, "median_bond_angstrom": 1.913}}, "largest_force_left_ev_angstrom": 0.04, "structure_from_learned_potential": {"lattice_angstrom": [[11.288, 0.0, 0.0], [0.0, 11.288, 0.0], [0.0, 0.0, 11.288]], "sites_fractional": [["Al", 0.6379, 0.4611, 0.3362], ["O", 0.5374, 0.403, 0.6868], ["O", 0.4922, 0.9665, 0.4927], ["O", 0.9066, 0.0298, 0.2432], ["Al", 0.2541, 0.9203, 0.2352], ["Al", 0.021, 0.8038, 0.646], ["O", 0.154, 0.0934, 0.8381], ["Al", 0.4985, 0.1196, 0.8416], ["Al", 0.9313, 0.3451, 0.8893], ["Al", 0.0779, 0.3121, 0.6681], ["Al", 0.0384, 0.1082, 0.2867], ["O", 0.765, 0.3244, 0.6166], ["O", 0.978, 0.4032, 0.7475], ["O", 0.7378, 0.5565, 0.717], ["O", 0.6527, 0.9238, 0.6435], ["Al", 0.1494, 0.7349, 0.8792], ["Al", 0.3173, 0.9319, 0.7472], ["O", 0.3964, 0.4514, 0.0924], ["Al", 0.1336, 0.6968, 0.3875], ["Al", 0.6002, 0.6761, 0.4046], ["O", 0.6239, 0.2112, 0.8079], ["Al", 0.8995, 0.5311, 0.4048], ["O", 0.3534, 0.1739, 0.4351], ["O", 0.2824, 0.9055, 0.3943], ["O", 0.983, 0.8131, 0.1994], ["O", 0.789, 0.432, 0.345], ["O", 0.2166, 0.3223, 0.2913], ["Ga", 0.8952, 0.3107, 0.2981], ["O", 0.4311, 0.696, 0.4437], ["O", 0.1388, 0.5114, 0.1232], ["Ga", 0.2801, 0.4256, 0.6615], ["O", 0.0567, 0.6988, 0.0045], ["O", 0.003, 0.0036, 0.0075], ["Al", 0.8741, 0.7286, 0.2815], ["O", 0.2129, 0.8802, 0.8567], ["O", 0.5977, 0.2888, 0.0837], ["O", 0.2148, 0.5651, 0.4096], ["O", 0.7647, 0.8163, 0.2092], ["O", 0.7723, 0.1881, 0.0049], ["Al", 0.4343, 0.0539, 0.0955], ["Al", 0.9619, 0.0796, 0.5278], ["O", 0.9868, 0.6572, 0.3671], ["O", 0.621, 0.5956, 0.2553], ["Al", 0.1703, 0.9355, 0.5018], ["Al", 0.6773, 0.3026, 0.9401], ["Al", 0.5671, 0.7905, 0.7155], ["Ga", 0.8961, 0.9234, 0.1198], ["Al", 0.4683, 0.3829, 0.8304], ["Al", 0.3474, 0.5768, 0.4905], ["Al", 0.6903, 0.68, 0.1291], ["O", 0.7746, 0.6853, 0.4147], ["O", 0.2993, 0.085, 0.9981], ["O", 0.1454, 0.3915, 0.5548], ["O", 0.0059, 0.4253, 0.3575], ["O", 0.8611, 0.7908, 0.6495], ["O", 0.7221, 0.6279, 0.988], ["Al", 0.3737, 0.6373, 0.7853], ["O", 0.1139, 0.7874, 0.5161], ["O", 0.5818, 0.4314, 0.9163], ["Al", 0.4674, 0.3353, 0.1587], ["Al", 0.1683, 0.9941, 0.9695], ["O", 0.5977, 0.5227, 0.4778], ["O", 0.5344, 0.6263, 0.7725], ["O", 0.521, 0.3551, 0.3163], ["O", 0.4079, 0.2447, 0.8708], ["Al", 0.7783, 0.9005, 0.7345], ["Al", 0.0157, 0.0811, 0.761], ["O", 0.6685, 0.8349, 0.834], ["Al", 0.6536, 0.9813, 0.4994], ["Al", 0.6237, 0.905, 0.2247], ["O", 0.1885, 0.0727, 0.2443], ["O", 0.4092, 0.802, 0.7407], ["O", 0.5341, 0.2027, 0.5572], ["O", 0.8861, 0.545, 0.5599], ["Al", 0.5921, 0.5475, 0.6393], ["O", 0.4276, 0.0508, 0.7251], ["Al", 0.6865, 0.5397, 0.8734], ["O", 0.2134, 0.2962, 0.7456], ["Al", 0.6301, 0.2755, 0.6605], ["Al", 0.1019, 0.3521, 0.1173], ["O", 0.0089, 0.1802, 0.6367], ["Ga", 0.2702, 0.4926, 0.0056], ["Ga", 0.9798, 0.5648, 0.0761], ["O", 0.0687, 0.0233, 0.4259], ["O", 0.3131, 0.5921, 0.6425], ["Al", 0.8432, 0.4418, 0.6733], ["O", 0.072, 0.7123, 0.7529], ["Al", 0.4055, 0.0763, 0.5623], ["Al", 0.6858, 0.1709, 0.1358], ["O", 0.0327, 0.9626, 0.6412], ["Al", 0.1555, 0.417, 0.3992], ["O", 0.3739, 0.4178, 0.5114], ["Al", 0.4537, 0.2967, 0.4515], ["O", 0.8706, 0.0084, 0.7945], ["O", 0.5982, 0.0448, 0.1458], ["O", 0.0135, 0.2449, 0.1933], ["O", 0.9714, 0.4092, 0.0243], ["Al", 0.6354, 0.9019, 0.9749], ["O", 0.8592, 0.6079, 0.1761], ["O", 0.6289, 0.7054, 0.5876], ["Al", 0.7892, 0.6726, 0.5766], ["O", 0.3457, 0.4723, 0.8207], ["O", 0.7863, 0.3993, 0.8734], ["O", 0.4017, 0.1938, 0.1806], ["O", 0.5191, 0.011, 0.949], ["Al", 0.2502, 0.2134, 0.8928], ["O", 0.2704, 0.9892, 0.6064], ["O", 0.2748, 0.6465, 0.9157], ["O", 0.1929, 0.8924, 0.0887], ["Al", 0.4297, 0.8548, 0.3983], ["O", 0.9554, 0.1953, 0.8692], ["O", 0.7575, 0.2138, 0.2649], ["Al", 0.8713, 0.0781, 0.9418], ["O", 0.4045, 0.945, 0.2076], ["O", 0.9362, 0.1849, 0.4003], ["O", 0.5675, 0.8139, 0.3384], ["O", 0.6784, 0.0001, 0.3472], ["Al", 0.1131, 0.7697, 0.132], ["O", 0.8085, 0.0416, 0.5109], ["Al", 0.806, 0.089, 0.3512], ["Al", 0.2888, 0.1842, 0.2886], ["O", 0.7807, 0.9581, 0.0079], ["O", 0.5917, 0.8081, 0.0901], ["O", 0.1989, 0.7569, 0.2595], ["O", 0.1982, 0.3256, 0.9945]]}, "structure_after_r2scan": {"lattice_angstrom": [[11.534, -0.038, 0.173], [-0.038, 11.399, 0.073], [0.173, 0.073, 11.012]], "sites_fractional": [["Al", 0.6376, 0.4621, 0.3339], ["O", 0.5415, 0.4006, 0.6823], ["O", 0.4944, 0.981, 0.4729], ["O", 0.9173, 0.0306, 0.2359], ["Al", 0.2443, 0.9268, 0.2437], ["Al", 0.0174, 0.8059, 0.6562], ["O", 0.1565, 0.1005, 0.8414], ["Al", 0.4956, 0.1206, 0.8407], ["Al", 0.9339, 0.3436, 0.8949], ["Al", 0.0743, 0.3129, 0.6689], ["Al", 0.0408, 0.1096, 0.2887], ["O", 0.7655, 0.3189, 0.6132], ["O", 0.9667, 0.4007, 0.7422], ["O", 0.7361, 0.539, 0.7286], ["O", 0.6461, 0.9153, 0.6325], ["Al", 0.1532, 0.7344, 0.8813], ["Al", 0.3253, 0.9307, 0.7448], ["O", 0.4038, 0.4492, 0.0902], ["Al", 0.126, 0.7019, 0.4001], ["Al", 0.5944, 0.6775, 0.4042], ["O", 0.6235, 0.2075, 0.807], ["Al", 0.8972, 0.5342, 0.3762], ["O", 0.3495, 0.1863, 0.441], ["O", 0.2801, 0.911, 0.4021], ["O", 0.976, 0.8172, 0.1972], ["O", 0.7851, 0.4261, 0.3369], ["O", 0.2118, 0.3262, 0.287], ["Ga", 0.8935, 0.3072, 0.2973], ["O", 0.4305, 0.6998, 0.4418], ["O", 0.1549, 0.5056, 0.1298], ["Ga", 0.2723, 0.4317, 0.6649], ["O", 0.0677, 0.6962, 0.0153], ["O", 0.9979, 0.9956, 0.9838], ["Al", 0.8722, 0.7288, 0.2755], ["O", 0.2166, 0.88, 0.8556], ["O", 0.5963, 0.2818, 0.089], ["O", 0.2094, 0.5713, 0.4094], ["O", 0.7621, 0.7978, 0.1905], ["O", 0.7628, 0.1773, 0.0073], ["Al", 0.4346, 0.0508, 0.1012], ["Al", 0.9585, 0.0799, 0.5351], ["O", 0.9806, 0.6719, 0.3832], ["O", 0.6147, 0.5956, 0.2521], ["Al", 0.1686, 0.9409, 0.5137], ["Al", 0.6745, 0.2923, 0.9421], ["Al", 0.5676, 0.783, 0.7115], ["Ga", 0.901, 0.9258, 0.1089], ["Al", 0.4712, 0.3856, 0.8283], ["Al", 0.3406, 0.5847, 0.4896], ["Al", 0.6664, 0.6854, 0.1244], ["O", 0.7677, 0.6904, 0.3986], ["O", 0.3069, 0.08, 0.9942], ["O", 0.1432, 0.3921, 0.5522], ["O", 0.0047, 0.4262, 0.3513], ["O", 0.8617, 0.7945, 0.6405], ["O", 0.7211, 0.621, 0.9971], ["Al", 0.3713, 0.6389, 0.7796], ["O", 0.1177, 0.7913, 0.5299], ["O", 0.5861, 0.4233, 0.9135], ["Al", 0.4681, 0.3333, 0.1603], ["Al", 0.173, 0.9956, 0.9644], ["O", 0.5983, 0.5241, 0.4767], ["O", 0.5245, 0.6261, 0.7594], ["O", 0.5204, 0.3579, 0.3172], ["O", 0.4073, 0.2464, 0.8598], ["Al", 0.7728, 0.9044, 0.7204], ["Al", 0.0187, 0.0805, 0.7705], ["O", 0.6672, 0.8344, 0.8286], ["Al", 0.6509, 0.9766, 0.4888], ["Al", 0.6383, 0.9003, 0.2193], ["O", 0.1901, 0.0807, 0.2507], ["O", 0.4117, 0.8027, 0.736], ["O", 0.5304, 0.2076, 0.5556], ["O", 0.8703, 0.5438, 0.5424], ["Al", 0.6007, 0.5446, 0.6419], ["O", 0.4346, 0.0469, 0.7227], ["Al", 0.7039, 0.5205, 0.8888], ["O", 0.2028, 0.3073, 0.7536], ["Al", 0.6299, 0.274, 0.6564], ["Al", 0.1171, 0.348, 0.1287], ["O", 0.0146, 0.1779, 0.6397], ["Ga", 0.2793, 0.489, 0.0047], ["Ga", 0.0043, 0.5566, 0.0862], ["O", 0.0643, 0.0194, 0.4315], ["O", 0.2956, 0.5976, 0.6446], ["Al", 0.8403, 0.44, 0.6596], ["O", 0.0595, 0.7148, 0.768], ["Al", 0.4083, 0.081, 0.5585], ["Al", 0.6795, 0.1651, 0.1451], ["O", 0.0366, 0.9624, 0.6542], ["Al", 0.15, 0.425, 0.3953], ["O", 0.3708, 0.4276, 0.5147], ["Al", 0.4509, 0.3065, 0.4583], ["O", 0.8568, 0.015, 0.7845], ["O", 0.5892, 0.0425, 0.1627], ["O", 0.0162, 0.2438, 0.1936], ["O", 0.9938, 0.4094, 0.0209], ["Al", 0.6344, 0.9049, 0.9674], ["O", 0.8928, 0.5884, 0.2018], ["O", 0.6416, 0.7004, 0.5862], ["Al", 0.7962, 0.681, 0.5559], ["O", 0.3498, 0.4725, 0.8222], ["O", 0.7914, 0.3905, 0.9045], ["O", 0.4002, 0.1927, 0.1832], ["O", 0.5247, 0.0166, 0.953], ["Al", 0.2537, 0.2155, 0.8932], ["O", 0.2731, 0.9974, 0.6101], ["O", 0.2754, 0.6469, 0.9133], ["O", 0.1817, 0.9054, 0.0958], ["Al", 0.4274, 0.8678, 0.3778], ["O", 0.952, 0.1941, 0.8727], ["O", 0.7599, 0.2043, 0.2694], ["Al", 0.8595, 0.0772, 0.9349], ["O", 0.3943, 0.9382, 0.2122], ["O", 0.9378, 0.1827, 0.4023], ["O", 0.5674, 0.8166, 0.3342], ["O", 0.7065, 0.9788, 0.3399], ["Al", 0.1093, 0.7785, 0.1386], ["O", 0.8075, 0.0406, 0.5158], ["Al", 0.8174, 0.0825, 0.3508], ["Al", 0.2867, 0.1913, 0.2939], ["O", 0.7751, 0.9569, 0.0113], ["O", 0.5832, 0.8137, 0.0856], ["O", 0.1881, 0.7679, 0.2686], ["O", 0.2133, 0.3202, 0.0046]]}, "run_times": ["r²SCAN and HSE06 on the channel's crystal in our DFT code (8 atoms): 26 s on 16 vCPUs (Intel Xeon).", "melt and quench of the insulator on the channel with PET-MAD, 10 runs (239 atoms): 1,036 to 1,414 s each on 16 vCPUs (AMD EPYC).", "r²SCAN relaxation of the stack in our DFT code, 10 runs (239 atoms): 105 to 224 s each on 16 vCPUs (Intel Xeon).", "melt, quench and vibrations of the glass with PET-MAD, on its energy's gradient, 6 runs (125 atoms): 6,760 to 6,919 s each on 4 vCPUs (AMD EPYC).", "r²SCAN relaxation of the glass in our DFT code, 6 runs (125 atoms): 109 to 301 s each on 16 vCPUs (AMD EPYC).", "levels of the glass in our DFT code, once with HSE06 and twice with dielectric-dependent PBE0, 6 runs (125 atoms): 171 to 451 s each on 16 vCPUs (AMD EPYC, Intel Xeon)."]}